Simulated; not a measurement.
{"formula": "Hg2V3Cl8", "space_group": "C2/m", "property": "relaxed structure and formation energy", "method": {"name": "r²SCAN+U+rVV10 (U = 1 eV on V)", "program": "our DFT code", "known_error": "On oxides and halides with a U in our tests, it missed measured formation enthalpies by 0.03 eV per atom and volumes by 2% on average. Its competing phases and elements may have used any of our builds. Put on one zero, their energies agreed within 0.13 meV per atom in nine of ten, but about one magnetic run in fifty ended in another state."}, "notes": ["The values with spin–orbit coupling rest on a further run, with no atom moved and the spins started along c. All the others leave it out. In our tests on six compounds, our DFT code and VASP differed by 0.01 eV per atom on average in the coupling's effect on the formation energy.", "The hull is built from a list of measured and predicted phases of these elements, in the same method. Most of those were relaxed by a learned potential and then loosely by DFT, which in a few left the potential's cell as it was.", "The energies of the metals with a U, and of O₂, F₂ and Cl₂, each have a shift that is fitted to measured formation enthalpies.", "The states at the Fermi level are averaged over about 0.1 eV.", "A label such as V1 counts that element's sites, in the structure's order.", "The formation energy is relative to solid Hg, V's fitted energy and Cl₂'s fitted energy.", "Our list of phases has no other structure of this formula, so none was compared.", "r²SCAN+U+rVV10 can choose the wrong magnetic order, or give one to a crystal that really has none."], "caution": "Some of these results are doubtful; see the notes after them.", "values": {"formation_energy_eV_per_atom": -1.215, "energy_above_hull_meV_per_atom": 118, "band_gap_eV": 0.0, "states_at_fermi_level_per_eV_per_atom": 0.46, "unenhanced_sommerfeld_coefficient_mJ_per_K2_per_mol_of_atoms": 1.08, "density_g_per_cm3": 3.85, "volume_Å3_per_atom": 27.76, "magnetic_order": "ferromagnetic", "kind_of_order_is_decided_in_this_method": false, "net_moment_μB_per_formula_unit": 7.12, "formation_energy_with_spin_orbit_eV_per_atom": -1.202, "band_gap_with_spin_orbit_eV": 0.0, "states_at_fermi_level_with_spin_orbit_per_eV_per_atom": 0.45, "dimensions_of_bonding": 2, "is_polar": false, "nearest_neighbours_Å": {"V–Cl": 2.36, "Hg–Hg": 3.39}, "neighbours": {"Hg": "2 Hg at 3.39 Å (177° apart)", "V1": "6 Cl (4 at 2.36 and 2 at 2.47 Å) [VCl₆ octahedron, angles 87 to 93°]", "V2": "6 Cl (2 at 2.38, 2 at 2.45 and 2 at 2.50 Å) and 1 V at 3.14 Å [VCl₆ octahedron, angles 84 to 97°]", "Cl1": "3 V (1 at 2.47 and 2 at 2.50 Å)", "Cl2": "2 V at 2.38 Å (83° apart)", "Cl3": "2 V at 2.36 and 2.45 Å (97° apart)"}, "lowest_mixture_of_other_formulas": [{"formula": "VCl2", "space_group": "P-3m1", "share_of_atoms": 0.692, "formation_energy_eV_per_atom": -1.623, "structure_is_from": "the Materials Project"}, {"formula": "HgCl", "space_group": "I4/mmm", "share_of_atoms": 0.308, "formation_energy_eV_per_atom": -0.682, "structure_is_from": "the Materials Project"}], "energy_above_that_mixture_meV_per_atom": 118}, "structure": {"cell": {"a": 18.929, "b": 6.773, "c": 6.184, "beta": 114.44}, "sites": [["Hg", "4i", 0.2479, 0, 0.9926], ["V", "2a", 0, 0, 0], ["V", "4h", 0, 0.2679, 0.5], ["Cl", "4i", 0.0796, 0, 0.4337], ["Cl", "4i", 0.4115, 0, 0.5371], ["Cl", "8j", 0.0763, 0.245, 0.9291]], "relaxed_in": "r²SCAN+U+rVV10 (U = 1 eV on V)", "before_relaxation": {"source": "a calculated one from the Alexandria database", "space_group": "C2/m", "cell": {"a": 19.492, "b": 7.161, "c": 6.153, "beta": 101.34}, "sites": [["Hg", "4i", 0.252, 0, 0.9264], ["V", "2a", 0, 0, 0], ["V", "4h", 0, 0.2578, 0.5], ["Cl", "4i", 0.0718, 0, 0.3789], ["Cl", "4i", 0.4269, 0, 0.5883], ["Cl", "8j", 0.0678, 0.235, 0.8668]]}}, "notes_on_the_results": {"notes": ["DFT reaches this structure both by itself and after a learned potential has taken the relaxation's first steps. No distortion of lower symmetry was looked for, except any that an order of spins or orbitals brings, so the crystal may be unstable against one.", "The crystal's relaxation moved far from the starting structure.", "Through its 6 Cl, each V shares edges with 4 V. That count leaves out Hg.", "The strongest bonds, judged by their lengths, form layers and chains, and the shortest contact between those is Hg–Cl at 3.51 Å.", "The magnetic order is undecided, since the lowest states are too close to rank with confidence.", "Occupations of the d shells' natural orbitals, out of 1 for each spin, with U = 1 eV on V: V1, majority 0.99 × 2, 0.34, 0.27, 0.22 and minority 0.24, 0.19, 0.10, 0.05 × 2; V2, majority 0.99, 0.98, 0.65, 0.22, 0.21 and minority 0.17 × 2, 0.05 × 3.", "The electrons with a U may settle in several states, and this is the lowest that a search found in this cell.", "The crystal comes out as a metal with its U, which suits insulators: a U favours moments, and an order of charges or orbitals that would open a gap can be missed."]}, "run_times": {"relaxation_and_ground_state": ["The learned potential PET-OMat, first guess at the structure, which DFT may not use (13 atoms): 12 s on 4 vCPUs (AMD EPYC).", "Our DFT code, r²SCAN+U+rVV10 single point, 7 runs (13 atoms): from 13 s (15 k-points, spin-polarised, light settings) to 31 s (24 k-points, spin-polarised) on 4 vCPUs (Intel Xeon), summing to 2.7 min.", "Our DFT code, r²SCAN+U+rVV10 single point, 14 runs (spin-polarised, light settings): from 8 s (13 atoms, 96 k-points) to 85 s (52 atoms, 30 k-points) on 16 vCPUs, summing to 6.5 min.", "Our DFT code, r²SCAN+U+rVV10 search for the lowest filling of the orbitals, 3 runs (13 atoms, 9 k-points, spin-polarised, light settings): 42 s to 4.4 min each on 4 vCPUs (Intel Xeon), summing to 8.3 min.", "Our DFT code, r²SCAN+U+rVV10 relaxation, 12 runs (spin-polarised): from 13 s (13 atoms, 48 k-points, 2 steps) to 9.1 min (52 atoms, 36 k-points, 7 steps) on 16 vCPUs, summing to 34 min.", "Our DFT code, r²SCAN+U+rVV10 single point, 10 runs (spin-polarised, light settings): from 13 s (13 atoms, 72 k-points) to 5.5 min (26 atoms, 48 k-points) on 16 vCPUs, summing to 14 min.", "Our DFT code, r²SCAN+U+rVV10 single point with band energies, 2 runs (13 atoms, 240 k-points, spin-polarised): 15 s (bands at 35 k-points) and 22 s (bands at 193 k-points) on 16 vCPUs (AMD EPYC).", "Our DFT code, r²SCAN+U+rVV10 single point with density of states (13 atoms, 60 k-points, 480-point k-mesh for the density of states, spin-polarised): 15 s on 16 vCPUs (AMD EPYC).", "Our DFT code, r²SCAN+U+rVV10+SOC single point with density of states (13 atoms, 60 k-points, 480-point k-mesh for the density of states): 40 s on 16 vCPUs (AMD EPYC).", "Together these used 16 vCPU-hours."]}}